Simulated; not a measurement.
{"formula": "C11H9NO4", "space_group": "P2_1", "property": "band gap", "method": {"name": "HSE06, without phonons or spin–orbit coupling, but for the values that name the coupling", "program": "dft", "known_error": "In our tests on crystals of molecules or rare-gas atoms, HSE06's gap was 2 to 4.6 eV narrower than our G₀W₀'s and 3.8 narrower than one measured band gap, though 0.3 above one edge of absorption."}, "notes": ["Coordinates of k are in the reciprocal axes of the conventional cell."], "structure": {"cell": {"a": 5.202, "b": 10.578, "c": 8.707, "beta": 102.62}, "sites": [["C", "2a", 0.0318, 0, 0.2972], ["C", "2a", 0.0182, 0.904, 0.7813], ["C", "2a", -0.0051, 0.5953, 0.5776], ["C", "2a", 0.0488, 0.3106, 0.1233], ["C", "2a", 0.1285, 0.7879, 0.0196], ["C", "2a", 0.1139, 0.4455, 0.3788], ["C", "2a", 0.2496, 0.9739, 0.8271], ["C", "2a", 0.2692, 0.0613, 0.6976], ["C", "2a", 0.2554, 0.6669, 0.6148], ["C", "2a", 0.3592, 0.858, 0.0652], ["C", "2a", 0.4222, 0.954, 0.9696], ["H", "2a", -0.0043, 0.5473, 0.8163], ["H", "2a", 0.0874, 0.7145, 0.0979], ["H", "2a", 0.1612, 0.1664, 0.4341], ["H", "2a", 0.1123, 0.4243, 0.7105], ["H", "2a", 0.2292, 0.9603, 0.3248], ["H", "2a", 0.229, 0.2564, 0.1591], ["H", "2a", 0.4288, 0.8028, 0.5341], ["H", "2a", 0.4894, 0.8376, 0.1775], ["H", "2a", 0.4014, 0.5104, -0.006], ["O", "2a", 0.2559, 0.7596, 0.5125], ["O", "2a", 0.3195, 0.4087, 0.4634], ["O", "2a", 0.439, 0.1372, 0.6884], ["O", "2a", 0.434, 0.6439, 0.7259], ["N", "2a", 0.0447, 0.0383, 0.5781]], "relaxed_in": "r²SCAN+rVV10", "starting_structure": "a measured one from the Crystallography Open Database"}, "values": {"band_gap_eV": 4.06, "gap_type": "direct", "valence_top_at": "zone-boundary point k = (0.5, 0, 0)", "conduction_bottom_at": "zone-boundary point k = (0.5, 0, 0)", "least_direct_gap_eV": 4.06, "band_gap_with_spin_orbit_eV": 4.06}, "ground_state": {"method": "r²SCAN+rVV10", "program": "dft", "energy_above_hull_meV_per_atom": 194, "band_gap_eV": 3.09, "magnetic_order": "none"}, "notes_on_the_results": {"notes": ["Spin–orbit coupling doesn't change the gap in r²SCAN on this structure, and so is taken not to change HSE06's.", "The remaining notes are on the crystal's structure and ground state.", "Its volume ends 9% smaller than in the measured structure from which it began. The calculation leaves out thermal and zero-point expansion."]}, "run_times": {"this_property": ["HSE06 single point with band energies (50 atoms, 12 k-points, bands at 8 k-points): 45 s on 16 vCPUs (Intel Xeon).", "r²SCAN single point, 2 runs (50 atoms): 14 s (24 k-points) and 14 s (84 k-points) on 16 vCPUs.", "r²SCAN single point with band energies, 3 runs (50 atoms, 24 k-points): from 22 s (bands at 80 k-points) to 58 s (bands at 45 k-points) on 16 vCPUs, summing to 1.7 min.", "r²SCAN+SOC single point with band energies (50 atoms, 24 k-points, with a search for the band edges over many further k-points): 67 s on 16 vCPUs (AMD EPYC).", "Together these used 65 vCPU-minutes.", "Of these, the runs added for a study of the band edges with spin–orbit coupling (methods run: r²SCAN, r²SCAN+SOC) used 53 vCPU-minutes.", "A calculation may also rest on runs that weren't added for it."]}}